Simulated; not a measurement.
{"formula": "Y3Ag2Sn4", "space_group": "C2/m", "property": "relaxed structure and formation energy", "method": {"name": "r²SCAN", "program": "dft", "known_error": "On alloys and other crystals with few anions or none in our tests, it missed measured formation enthalpies by 0.05 eV per atom and volumes by 1.5% on average. Its competing phases and elements may have used any of our builds. Put on one zero, their energies agreed within 0.13 meV per atom in nine of ten, but about one magnetic run in fifty ended in another state."}, "notes": ["The values with spin–orbit coupling rest on a further run, with no atom moved. All the others leave it out.", "The hull is built from a list of measured and predicted phases of these elements, in the same method. Most of those were relaxed by a learned potential and then loosely by DFT, which in a few left the potential's cell as it was.", "In our tests the cohesive energies of 22 transition metals missed by 0.4 eV per atom on average, and a compound carries its elements' errors in proportion.", "The states at the Fermi level are averaged over about 0.1 eV.", "A label such as Y1 counts that element's sites, in the structure's order.", "The formation energy is relative to hcp Y (ferromagnetic in r²SCAN, unlike the real metal; the moments lower that metal by about 40 meV per Y atom), fcc Ag and grey Sn.", "Our list of phases has no other structure of this formula, so none was compared.", "r²SCAN puts grey tin, the reference for Sn, about 0.1 eV per atom too far below white tin, the metal (against the real difference in Mehl et al., arXiv:2010.07168). So a metal's formation energy can be about 0.1 eV too high for each Sn atom, as our fit to measured intermetallics also finds, with a wide scatter. That changes its energy above the hull only where elemental Sn is a competing phase."], "caution": "Some of these results are doubtful; see the notes after them.", "values": {"formation_energy_eV_per_atom": -0.593, "energy_above_hull_meV_per_atom": 65, "cohesive_energy_eV_per_atom": 4.05, "band_gap_eV": 0.0, "states_at_fermi_level_per_eV_per_atom": 0.27, "unenhanced_sommerfeld_coefficient_mJ_per_K2_per_mol_of_atoms": 0.64, "density_g_per_cm3": 7.1, "volume_Å3_per_atom": 24.87, "magnetic_order": "none", "formation_energy_with_spin_orbit_eV_per_atom": -0.594, "band_gap_with_spin_orbit_eV": 0.0, "states_at_fermi_level_with_spin_orbit_per_eV_per_atom": 0.27, "dimensions_of_bonding": 3, "is_polar": false, "nearest_neighbours_Å": {"Ag–Sn": 2.76, "Y–Ag": 3.08, "Y–Sn": 3.17}, "neighbours": {"Y1": "8 Sn (4 at 3.18, 2 at 3.22 and 2 at 3.74 Å)", "Y2": "4 Ag (1 at 3.08, 2 at 3.21 and 1 at 3.71 Å), 8 Sn at 3.17 to 3.78 Å and 1 Y at 3.81 Å", "Ag": "4 Sn (3 at 2.76 and 1 at 2.89 Å), 4 Y (1 at 3.08, 2 at 3.21 and 1 at 3.71 Å) and 2 Ag at 3.08 Å", "Sn1": "3 Ag (2 at 2.76 and 1 at 2.89 Å), 1 Sn at 2.96 Å and 5 Y (2 at 3.17, 1 at 3.22 and 2 at 3.46 Å) [1 more Y at 3.78 Å]", "Sn2": "1 Ag at 2.76 Å, 2 Sn at 3.00 Å and 6 Y (3 at 3.18, 2 at 3.30 and 1 at 3.74 Å)"}, "lowest_mixture_of_other_formulas": [{"formula": "YAgSn", "space_group": "P6_3mc", "share_of_atoms": 0.667, "formation_energy_eV_per_atom": -0.666, "structure_is_from": "the Materials Project"}, {"formula": "YSn2", "space_group": "Cmcm", "share_of_atoms": 0.333, "formation_energy_eV_per_atom": -0.639, "structure_is_from": "the Materials Project"}], "energy_above_that_mixture_meV_per_atom": 65}, "structure": {"cell": {"a": 11.682, "b": 4.564, "c": 8.854, "beta": 108.5}, "sites": [["Y", "2a", 0, 0, 0], ["Y", "4i", 0.3671, 0, 0.308], ["Ag", "4i", 0.3019, 0, 0.6193], ["Sn", "4i", 0.0655, 0, 0.3818], ["Sn", "4i", 0.2999, 0, 0.9308]], "relaxed_in": "r²SCAN", "before_relaxation": {"source": "a guess, made by putting other elements into a known structure and scaling its cell", "space_group": "C2/m", "cell": {"a": 11.839, "b": 4.378, "c": 8.772, "beta": 97.88}, "sites": [["Y", "2a", 0, 0, 0], ["Y", "4i", 0.336, 0, 0.3313], ["Ag", "4i", 0.3887, 0, 0.7211], ["Sn", "4i", 0.0545, 0, 0.3924], ["Sn", "4i", 0.2773, 0, 0.9464]]}}, "notes_on_the_results": {"notes": ["DFT reaches this structure both by itself and after a learned potential has taken the relaxation's first steps. No distortion of lower symmetry was looked for, except any that an order of spins or orbitals brings, so the crystal may be unstable against one.", "The crystal's relaxation moved far from the starting structure.", "No lower state came from starting with parallel spins."]}, "run_times": {"relaxation_and_ground_state": ["The learned potential PET-MAD, first guess at the structure, which DFT may not use (9 atoms): 12 s on 4 vCPUs (AMD EPYC).", "r²SCAN single point, 3 runs (9 atoms): from 12 s (180 k-points, light settings) to 13 s (48 k-points, spin-polarised) on 4 vCPUs (AMD EPYC), summing to 38 s.", "r²SCAN single point, 3 runs (9 atoms): from 6 s (180 k-points, spin-polarised, light settings) to 10 s (480 k-points) on 16 vCPUs (AMD EPYC), summing to 24 s.", "r²SCAN relaxation, 3 runs (9 atoms): from 5 s (72 k-points, 2 steps) to 14 s (72 k-points, 11 steps) on 16 vCPUs (AMD EPYC), summing to 33 s.", "r²SCAN single point with band energies (9 atoms, 240 k-points, bands at 282 k-points): 15 s on 16 vCPUs (AMD EPYC).", "r²SCAN single point with density of states (9 atoms, 100 k-points, 800-point k-mesh for the density of states): 12 s on 16 vCPUs (AMD EPYC).", "r²SCAN+SOC single point with density of states (9 atoms, 100 k-points, 800-point k-mesh for the density of states): 28 s on 16 vCPUs (Intel Xeon).", "Together these used 33 vCPU-minutes."]}}